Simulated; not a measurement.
{"material": "amorphous SiO₂/largely crystalline HfO₂ with an oxide layer of 75% Sn and 25% Nb", "family": "dipole layers between amorphous silica and largely crystalline hafnia", "design": {"dopant": "Sn", "codopant": "Nb", "share": 25}, "added_cations_1e14_per_cm2": {"Nb": 1.81, "Sn": 5.44}, "method": "Learned potentials made this structure. NEP89 quenched the two films, and PET-MAD relaxed them, and then, with every mass set to 25 u, melted the middle of the stack at 5000 K, held it at 3200 K for 4.5 ps, cooled it to 1400 K in 9 ps and then to 100 K, and relaxed it. r²SCAN at 500 eV (PAW, Γ point, dipole correction) then relaxed it for up to 12 steps, towards 0.12 eV/Å. Atoms tagged 0 stayed where the potentials put them, and those tagged 2 moved as one body. The undoped stacks' and crystalline oxides' values were calculated beforehand in the DFT code, with the same PAW files. A threshold shift is the vacuum step of a blank, which is the same stack with a layer of HfO₂, less this stack's.", "check_against_measurements": "This method missed its check: for six elements, differences between mean shifts were 0.32 V off, where 0.25 was allowed and predicting no change gives 0.44. That supports a large change's direction, and not its size. The other quantities are unchecked. No measured shift was compared for Nb. No measured shift was compared for Sn.", "limits": "There is no silicon channel, gate metal or fixed charge, and the layer was put at the interface by hand. The potentials have no explicit long-range electrostatics. PET-MAD's energies favour large dipoles more than r²SCAN's do, so it probably exaggerates differences between layers. The slab's free faces can set its gap. The melt's height is fixed by an assumed volume for each oxide, which the added thickness mostly repeats.", "note": "This is one small glass. Its step scatters from glass to glass by 0.6 to 1.2 V, depending on the layer, so only the mean of many is a prediction. A state's shares are as the DFT code divides it among the atoms, and another division would give other shares.", "zero_of_the_shifts": "The blank only adds HfO₂ to HfO₂, which should shift nothing, yet its vacuum step lies 0.26 ± 0.05 V from that of the stack with no layer, for an unknown cause. So the zero of these shifts is unsure by about that much, and those from the blank were mostly more negative than the measured ones. This layer's mean shift is negative from the blank and positive from the stack with no layer, so the calculation doesn't show which way it moves a threshold.", "threshold_shift_of_all_cells_V": {"mean": -0.129, "standard_error": 0.076, "cells": 112, "mean_from_the_stack_with_no_layer": 0.129}, "r2SCAN": {"vacuum_step_hafnia_less_silica_eV": -1.581, "slab_gap_eV": 2.429, "highest_filled_state_shares": {"O": 0.95, "Si": 0.0, "Hf": 0.05, "Sn": 0.0, "Nb": 0.0}, "lowest_empty_state_shares": {"O": 0.54, "Si": 0.01, "Hf": 0.05, "Sn": 0.38, "Nb": 0.02}, "threshold_shift_V": 0.305, "largest_force_left_eV_per_angstrom": 1.448, "dopants": {"Nb": {"effective_coordination_number": 4.63, "oxygen_bond_angstrom": 1.918, "share_of_its_oxygens_on_Si": 0.33, "share_of_its_oxygens_on_Hf": 0.33}, "Sn": {"effective_coordination_number": 4.94, "oxygen_bond_angstrom": 2.021, "share_of_its_oxygens_on_Si": 0.37, "share_of_its_oxygens_on_Hf": 0.52}}, "Si_O_Si_bridges": 41, "oxygens_on_one_Si": 15, "O_O_bonds": 0}, "structure_from_the_learned_potentials": {"cell_angstrom": [10.5, 10.5, 29.0], "elements": "O O O O O O Si O Si Si Si O O O O O Si Si Si O O O O O O Si Si Si O O O Si O O O O Si O O O O Si O O O O Si Si O O Si Si O O Si O O O O O Si Si Si Si O O O Si O O O Si O O Hf O O Hf Hf Hf O O O Hf O O O O Hf O O O Hf O O Hf O O O O Hf O Hf O O Hf O O O O O O Hf Hf Hf O Hf Hf O O O Hf Hf O Hf O O O Hf O Hf O O O O O O O O Hf Hf O O Hf Sn Nb O O O O O Sn O O O O O Sn O O Sn Sn O O O Nb O O Sn", "tags": "0100011001001011101011011001110111101000011011110111000011000001101010102222111211211221221221212221112212222111221111111222111212112121212222111111111111111111111111111", "positions_angstrom": [[2.609, 7.785, 8.103], [7.4, 3.547, 10.68], [5.663, 5.964, 8.32], [4.306, 8.141, 6.155], [8.296, 1.01, 5.992], [6.375, 8.141, 11.795], [9.404, 10.446, 11.523], [8.242, 5.737, 7.315], [5.286, 4.387, 8.254], [8.771, 2.895, 11.21], [10.488, 8.053, 6.269], [6.395, 3.799, 7.245], [2.395, 3.799, 12.485], [2.153, 3.563, 5.535], [5.664, 5.19, 11.882], [1.552, 9.97, 8.531], [1.816, 5.084, 11.623], [8.825, 5.439, 5.829], [1.33, 8.393, 8.802], [3.838, 4.085, 7.592], [5.111, 3.756, 9.734], [3.955, 8.793, 11.238], [0.274, 1.742, 5.825], [6.58, 9.676, 10.079], [7.515, 8.536, 15.827], [6.728, 1.001, 6.322], [0.624, 3.317, 6.069], [4.167, 6.413, 15.293], [7.736, 7.031, 9.573], [0.188, 0.249, 10.592], [6.477, 1.127, 7.95], [5.728, 0.202, 9.089], [9.085, 3.527, 12.665], [4.798, 0.624, 10.346], [5.11, 0.109, 15.311], [6.797, 8.0, 7.339], [0.771, 3.445, 9.233], [1.538, 8.068, 5.751], [9.853, 0.628, 8.02], [2.889, 5.972, 6.08], [6.051, 10.086, 5.898], [2.567, 7.981, 11.547], [1.473, 1.984, 9.187], [4.785, 4.361, 5.175], [0.278, 6.948, 16.988], [1.616, 4.552, 10.064], [2.152, 2.831, 13.778], [0.61, 0.63, 9.088], [9.567, 6.902, 5.531], [9.864, 3.231, 10.042], [5.339, 9.704, 11.274], [7.804, 7.825, 10.969], [9.976, 4.324, 5.499], [4.895, 9.647, 8.22], [7.15, 6.618, 8.132], [6.222, 2.207, 5.338], [1.871, 8.606, 12.858], [1.417, 8.076, 10.364], [7.487, 4.775, 5.066], [0.604, 3.731, 7.624], [3.409, 4.463, 6.058], [5.507, 8.925, 6.901], [6.265, 3.812, 5.624], [5.877, 3.775, 11.17], [4.849, 7.182, 16.558], [0.049, 7.833, 7.921], [8.49, 1.287, 11.359], [2.859, 7.511, 6.52], [8.858, 9.022, 10.982], [9.984, 9.557, 5.92], [9.752, 10.211, 13.07], [9.77, 0.587, 6.413], [8.907, 3.663, 21.92], [1.914, 8.914, 21.927], [7.157, 10.328, 22.405], [3.657, 1.268, 23.934], [0.059, 4.884, 20.263], [5.297, 9.995, 19.562], [1.792, 4.144, 19.529], [5.409, 2.415, 23.508], [1.252, 9.65, 18.112], [0.295, 4.111, 17.862], [3.663, 8.959, 23.885], [8.786, 6.848, 16.47], [2.763, 7.809, 18.015], [1.91, 6.192, 22.117], [7.16, 6.518, 23.929], [8.533, 7.81, 18.225], [7.159, 5.077, 22.404], [1.91, 3.664, 21.923], [5.496, 8.257, 18.648], [5.412, 3.661, 21.921], [3.658, 10.327, 22.408], [4.777, 4.902, 15.251], [8.909, 8.912, 21.923], [1.579, 8.413, 16.551], [0.16, 6.518, 23.932], [5.408, 0.94, 22.12], [7.159, 1.269, 23.93], [9.244, 0.019, 18.05], [1.198, 5.106, 16.368], [9.367, 2.307, 19.196], [8.908, 2.415, 23.505], [3.66, 3.71, 23.879], [2.608, 5.188, 17.924], [1.911, 7.663, 23.509], [1.91, 0.942, 22.119], [0.158, 1.27, 23.932], [3.661, 6.516, 23.93], [5.762, 1.655, 19.63], [6.601, 10.474, 17.697], [5.382, 4.878, 18.121], [0.159, 10.329, 22.408], [3.66, 5.077, 22.403], [9.227, 8.87, 19.695], [5.453, 2.636, 12.273], [5.583, 3.655, 19.762], [4.138, 6.511, 18.646], [7.252, 4.634, 20.214], [0.249, 7.698, 20.016], [4.332, 2.467, 16.945], [5.41, 7.664, 23.505], [1.909, 2.415, 23.507], [0.158, 8.96, 23.883], [5.715, 9.065, 16.613], [3.489, 10.12, 20.31], [0.183, 10.311, 20.291], [8.909, 0.939, 22.117], [2.004, 8.598, 19.836], [5.408, 8.912, 21.92], [7.658, 1.242, 18.786], [7.657, 5.968, 14.479], [5.41, 6.189, 22.115], [2.497, 9.87, 15.328], [7.157, 8.961, 23.88], [3.788, 4.626, 20.181], [7.159, 3.712, 23.881], [10.459, 9.192, 15.405], [0.156, 3.711, 23.878], [0.159, 5.079, 22.405], [8.91, 7.664, 23.508], [8.91, 6.191, 22.117], [7.348, 10.16, 20.222], [9.024, 4.296, 19.019], [0.521, 1.005, 18.637], [3.376, 0.954, 16.445], [1.83, 2.239, 19.421], [8.239, 6.636, 12.064], [1.689, 3.723, 15.021], [3.562, 2.025, 14.295], [10.084, 5.631, 15.11], [6.326, 6.545, 13.099], [8.294, 5.244, 17.402], [3.428, 7.242, 20.306], [2.551, 6.606, 15.497], [4.063, 10.28, 17.697], [1.65, 1.431, 16.884], [5.827, 3.731, 16.504], [4.72, 7.226, 13.995], [6.438, 2.547, 14.916], [9.334, 5.379, 13.309], [1.08, 10.095, 13.857], [5.662, 10.461, 12.704], [0.442, 5.646, 12.22], [1.238, 1.545, 13.441], [5.352, 1.498, 13.815], [2.841, 6.361, 11.65], [7.142, 2.987, 17.889], [8.724, 10.341, 15.732]]}, "structure_after_r2SCAN": {"cell_angstrom": [10.5, 10.5, 29.0], "elements": "O O O O O O Si O Si Si Si O O O O O Si Si Si O O O O O O Si Si Si O O O Si O O O O Si O O O O Si O O O O Si Si O O Si Si O O Si O O O O O Si Si Si Si O O O Si O O O Si O O Hf O O Hf Hf Hf O O O Hf O O O O Hf O O O Hf O O Hf O O O O Hf O Hf O O Hf O O O O O O Hf Hf Hf O Hf Hf O O O Hf Hf O Hf O O O Hf O Hf O O O O O O O O Hf Hf O O Hf Sn Nb O O O O O Sn O O O O O Sn O O Sn Sn O O O Nb O O Sn", "tags": "0100011001001011101011011001110111101000011011110111000011000001101010102222111211211221221221212221112212222111221111111222111212112121212222111111111111111111111111111", "positions_angstrom": [[2.609, 7.785, 8.103], [7.445, 3.656, 10.567], [5.663, 5.964, 8.32], [4.306, 8.141, 6.155], [8.296, 1.01, 5.992], [6.4, 8.133, 11.784], [9.382, 10.501, 11.449], [8.242, 5.737, 7.315], [5.286, 4.387, 8.254], [8.759, 2.89, 11.09], [10.488, 8.053, 6.269], [6.395, 3.799, 7.245], [2.558, 3.844, 12.348], [2.153, 3.563, 5.535], [5.715, 5.24, 11.858], [1.567, 9.983, 8.49], [1.882, 5.111, 11.54], [8.825, 5.439, 5.829], [1.333, 8.412, 8.781], [3.838, 4.085, 7.592], [5.093, 3.77, 9.727], [3.975, 8.851, 11.303], [0.274, 1.742, 5.825], [6.631, 9.558, 10.012], [7.491, 8.409, 15.469], [6.728, 1.001, 6.322], [0.624, 3.317, 6.069], [4.184, 6.458, 15.075], [7.76, 7.015, 9.576], [0.2, 0.275, 10.565], [6.477, 1.127, 7.95], [5.788, 0.158, 9.078], [9.04, 3.431, 12.597], [4.916, 0.597, 10.362], [5.075, 0.093, 15.058], [6.797, 8.0, 7.339], [0.819, 3.452, 9.206], [1.538, 8.068, 5.751], [9.853, 0.628, 8.02], [2.889, 5.972, 6.08], [6.051, 10.086, 5.898], [2.573, 8.04, 11.53], [1.512, 1.988, 9.172], [4.785, 4.361, 5.175], [0.371, 6.924, 16.709], [1.662, 4.589, 9.993], [2.288, 2.863, 13.612], [0.633, 0.643, 9.056], [9.567, 6.902, 5.531], [9.919, 3.248, 10.021], [5.418, 9.666, 11.243], [7.816, 7.859, 10.935], [9.976, 4.324, 5.499], [4.895, 9.647, 8.22], [7.15, 6.618, 8.132], [6.222, 2.207, 5.338], [1.823, 8.615, 12.844], [1.429, 8.134, 10.351], [7.487, 4.775, 5.066], [0.604, 3.731, 7.624], [3.409, 4.463, 6.058], [5.507, 8.925, 6.901], [6.265, 3.812, 5.624], [5.932, 3.858, 11.101], [4.907, 7.185, 16.349], [0.049, 7.833, 7.921], [8.424, 1.291, 11.158], [2.859, 7.511, 6.52], [8.903, 9.02, 11.005], [9.984, 9.557, 5.92], [9.72, 10.42, 13.015], [9.77, 0.587, 6.413], [9.04, 3.875, 21.639], [2.047, 9.126, 21.646], [7.29, 10.54, 22.124], [3.79, 1.48, 23.653], [0.265, 5.082, 20.029], [5.42, 10.077, 19.374], [1.964, 4.21, 19.339], [5.542, 2.627, 23.227], [1.227, 9.721, 17.876], [0.411, 4.051, 17.727], [3.796, 9.171, 23.604], [8.891, 6.727, 16.209], [2.915, 7.969, 17.744], [2.043, 6.404, 21.836], [7.293, 6.731, 23.648], [8.937, 8.391, 17.665], [7.292, 5.29, 22.123], [2.043, 3.876, 21.642], [5.729, 8.402, 18.337], [5.545, 3.873, 21.64], [3.791, 10.539, 22.128], [4.798, 4.956, 14.954], [9.042, 9.124, 21.642], [1.647, 8.432, 16.319], [0.294, 6.731, 23.651], [5.541, 1.153, 21.839], [7.292, 1.481, 23.649], [9.482, 0.816, 17.236], [1.283, 5.077, 16.218], [9.383, 2.354, 19.158], [9.041, 2.628, 23.224], [3.793, 3.922, 23.598], [2.699, 5.298, 17.725], [2.044, 7.875, 23.228], [2.042, 1.154, 21.838], [0.292, 1.482, 23.651], [3.794, 6.729, 23.649], [5.87, 1.721, 19.212], [7.068, 10.558, 16.971], [5.494, 4.974, 17.838], [0.292, 10.541, 22.127], [3.792, 5.29, 22.123], [9.45, 8.974, 19.567], [5.524, 2.669, 12.14], [5.693, 3.752, 19.477], [4.253, 6.593, 18.383], [7.322, 4.758, 19.969], [0.413, 7.8, 19.818], [4.476, 2.57, 16.721], [5.543, 7.876, 23.224], [2.042, 2.627, 23.226], [0.291, 9.172, 23.602], [5.695, 9.09, 16.329], [3.599, 10.284, 20.03], [0.155, 10.502, 19.959], [9.042, 1.151, 21.836], [2.195, 8.723, 19.582], [5.54, 9.125, 21.64], [7.775, 1.424, 18.348], [7.665, 5.818, 14.487], [5.543, 6.402, 21.834], [2.479, 9.943, 15.175], [7.29, 9.173, 23.599], [3.94, 4.773, 19.902], [7.292, 3.924, 23.601], [10.449, 9.194, 15.216], [0.289, 3.923, 23.598], [0.292, 5.291, 22.124], [9.043, 7.876, 23.228], [9.043, 6.403, 21.837], [7.519, 10.317, 19.813], [9.188, 4.349, 19.08], [0.663, 1.201, 18.291], [3.561, 1.053, 16.194], [1.97, 2.295, 19.24], [8.268, 6.67, 12.095], [1.826, 3.748, 14.859], [3.674, 2.042, 14.14], [10.059, 5.422, 15.012], [6.394, 6.551, 13.106], [8.487, 5.566, 17.624], [3.626, 7.424, 20.039], [2.584, 6.636, 15.286], [4.376, 10.391, 17.479], [1.865, 1.549, 16.657], [5.921, 3.844, 16.185], [4.774, 7.362, 13.862], [6.569, 2.516, 14.738], [9.341, 5.27, 13.176], [1.065, 10.206, 13.701], [5.934, 10.469, 12.612], [0.49, 5.562, 12.197], [1.35, 1.61, 13.243], [5.484, 1.511, 13.61], [2.855, 6.419, 11.608], [7.283, 3.174, 17.55], [8.826, 9.797, 16.12]]}, "run_times": ["melt and quench of 2 cells with the learned potential PET-MAD, 64 runs (169 atoms): 3,264 to 5,570 s each on 4 vCPUs (AMD EPYC, Intel Xeon).", "r²SCAN relaxation, 126 runs (169 atoms): 157 to 1,310 s each on 16 vCPUs (AMD EPYC, Intel Xeon).", "HSE06 single point, 3 runs (169 atoms): 434 to 859 s each on 16 vCPUs (AMD EPYC, Intel Xeon)."]}